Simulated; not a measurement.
{"step": "Ni(iPr-amd)2* → Ni(iPr-amd)* + iPr-amd*", "covered_by": "Ni*, 36 in the cell, or 21.9 a nm²", "abbreviations": {"iPr-amd": "N,N'-diisopropylacetamidinate, C8H17N2"}, "face": "NiAl(110)", "about": "Part of a network of reactions for the thermal atomic layer deposition of NiAl on itself. The slab was cut from the crystal at rev-vdW-DF2's lattice (a = 2.881 Å), and is 6.2 Å thick, with its lowest 50% of atoms held and Al and Ni outermost. In rev-vdW-DF2 it had the lowest surface energy of 8 endings of 5 low-index faces that aren't polar, each in its smallest cell, at chemical potentials midway between those of the film's equilibria with its two neighbouring solids. In rev-vdW-DF2's tests of this slab with Cl, CO and an adatom, a finer k-mesh than the energies' moved an energy of adsorption by up to 0.02 eV (1.2%), a wider cell (where the site was the same) by 0.01 eV (1.1%), and more held layers by 0.04 eV (2.9%), where the percentages are of those energies' mean size.", "method": "Plane-wave PAW DFT in our DFT code. rev-vdW-DF2 made the structures and vibrations, from starts that learned potentials proposed, and r²SCAN+rVV10, optB88-vdW and RPBE are single points on those structures. optB88-vdW is close kin to rev-vdW-DF2, so their agreement shows little. RPBE has no dispersion, so it binds large fragments too weakly, to the slab and to each other. A star marks what is adsorbed. Energies are electronic, with no zero-point energy unless they say so. PET-MAD ran with D3 dispersion. The slab is Al56Ni56, with its lowest 56 atoms held, in a cell of 1.64 nm² by 27.5 Å, with a dipole correction. Its k-mesh is 2×2 shifted for structures and 3×3 for energies, which are extrapolated from a Gaussian smearing of 0.2 eV. Each energy had a search for lower electronic states. rev-vdW-DF2's also tested for a magnet, and the other methods have spin only where it found one. In a bond or a structure the slab's atoms are marked (s) and the layer's (l), and z is from the slab's highest atom under the layer alone. Atoms count as bonded within 1.22 times the sum of their covalent radii plus 0.1 Å, and hollows of different stacking aren't told apart. Wavenumbers are with the slab held still, so by the reduced mass the stretch of a bond to one of its atoms is too low, by up to about half where that atom is much the lighter. The layer is held still too, so the stretch of a heavy atom's bond to one of its light atoms can be several times too low. The layer serves as the surface. Its atoms stay near their places in the lowest arrangement found in which all touch the slab, and none of the slab's moves by over about 1.8 Å. Each energy is taken against that layer alone. Whatever the equation names is added to the whole layer. Whether such a layer would form, or last at a process's temperature, isn't tested here. Each reactant and product is at its lowest found, in a cell of its own with the whole layer. But Ni(iPr-amd)2* was sought by landing the free molecule, so a lower form may lie behind a barrier. A path may pass through such a form, and the values still count from the given one.", "the_layer_alone_in_rev-vdW-DF2": {"copies_by_their_bonds": {"Ni to 2 Al and 1 Ni": 16, "Ni to 2 Al and 2 Ni": 6, "Ni to 1 Al": 6, "Ni to 1 Al and 2 Ni": 4, "Ni to 1 Ni": 4}, "contacts_of_bonding_length_between_copies": {"Ni–Ni": 108}}, "search": "The learned potential PET-MAD began 32 scans, and refined the lowest. Another search began from a low pose of Ni(iPr-amd)2* that DFT had relaxed. DFT tried only the lowest few paths, and a lower one may exist. Moves between sites are taken to be faster than the step.", "known_errors": ["Against 15 barriers of small molecules on Ru, Rh, Ir and NiAl, derived from measurements (three are those of functionals that match molecular beams, one of them RPBE), the mean absolute error was 0.41 eV (46% of the mean size) in rev-vdW-DF2, 0.50 (55%) in r²SCAN+rVV10, 0.35 (39%) in optB88-vdW and 0.16 (18%) in RPBE. On average rev-vdW-DF2 put the 7 from the gas 0.56 eV (77%) too low, the 5 splittings on the surface 0.29 eV (31%) too low and the 3 recombinations 0.28 eV (22%) too high. In rev-vdW-DF2, 29 differences between them of over 0.2 eV (0.87 on average) were 58% off, and 86% had the right sign. So rev-vdW-DF2 missed our pass mark (0.2 eV and 25%, with differences under 50% off and 85% right in sign). RPBE met it. Trends between faces are barely tested. No measured case had a halogen, a precursor or a large ligand, or was on Mo or a silicide.", "In all 26 whole reactions that were checked against tabulated enthalpies (of metal halides, carbonyls and RuO₄), all four methods put the way from the gaseous precursor to the film too far uphill, by a mean 1.6 to 1.9 eV a molecule (47% to 57% of the mean size). Their spread doesn't show this error, and how it's shared among the steps is unknown.", "That check is of clean faces. Among spectators only two values were checked, water's binding among O on Ru and CO's barrier to burning among O on Rh (with 0.44 of a layer, against the measured 0.5), and the mean absolute error was 0.18 eV (20% of the mean size) in rev-vdW-DF2, 0.33 (37%) in r²SCAN+rVV10, 0.18 (21%) in optB88-vdW and 0.27 (30%) in RPBE. These are too few for a pass.", "A lower arrangement may exist. A fragment that is no step's reactant has seldom had such a start.", "Of 161 random states and tops on covered faces, a search twice as long from another seed found one lower by over 0.1 eV for 29 (18%), by 1.12 eV at most, and only a higher one for 25. It found one for 1 of the 2 that had none.", "In 14 random cases with no spin in the narrower cells, VASP's r²SCAN+rVV10 gave the saddles' heights over their two ends within 0.008 eV of this program's on average (1.0% of their mean size), and 0.04 eV at worst."], "outcome": "The top is a saddle that was converged on DFT's forces, with a negative curvature along its mode. DFT relaxations from its two sides gave the structures before and after it. Those could stop at 0.05 eV/Å, so either may be a shelf and no true minimum.", "top_above_the_reactants_eV": {"clean": {"rev-vdW-DF2": 0.21, "r²SCAN+rVV10": 0.03, "optB88-vdW": 0.19, "RPBE": 0.27}}, "top_above_the_free_molecule_eV": {"clean": {"rev-vdW-DF2": -1.86, "r²SCAN+rVV10": -2.19, "optB88-vdW": -2.18, "RPBE": 1.26}}, "rates": {"about": "By transition-state theory, at kT/h over the highest in free energy of the top and the two sides, with no tunnelling, diffusion or count of equivalent paths. Where two fragments meet, a constant is per site, and is to be multiplied by both coverages. The adsorbate's atoms vibrate harmonically on a rigid slab, with imaginary modes and those under 50 cm⁻¹ raised to that, which understates the entropy of what is loosely bound. They leave out the layer's own vibrations and the entropy of its arrangements. The products apart have no energy here, so no rise to them is counted.", "°C": [200, 300, 400], "from_the_gas": {"about": "Of an ideal gas that is trapped at every collision, and then either leaves or takes this step, on 15 sites a nm².", "collisions_per_site_and_s_at_10_Pa": [4400.0, 4000.0, 3700.0], "log10_chance_per_collision": {"rev-vdW-DF2": [0.0, 0.0, 0.0], "r²SCAN+rVV10": [0.0, 0.0, 0.0], "optB88-vdW": [0.0, 0.0, 0.0], "RPBE": [-2.3, -3.5, -4.4], "range": [2.3, 3.5, 4.4], "range_without_RPBE": [0.0, 0.0, 0.0]}}}, "in_rev-vdW-DF2": {"apart": {"Ni(iPr-amd)2*": "Ni to 4 Ni; N to 1 Ni (×4)"}, "along_the_path": {"before": {"eV_against_the_top_on_the_structures_mesh": -0.01, "parting_Ni1–N18_Å": 2.2, "bonded": "Ni to 4 Ni; N to 1 Ni (×2); N to 2 Ni"}, "top": {"eV_against_the_top_on_the_structures_mesh": 0.0, "parting_Ni1–N18_Å": 2.43, "bonded": "Ni to 5 Ni; N to 1 Ni (×2); N to 2 Ni"}, "after": {"eV_against_the_top_on_the_structures_mesh": -0.12, "parting_Ni1–N18_Å": 3.31, "bonded": "Ni to 6 Ni; N to 1 Ni (×2); N to 2 Ni"}}, "at_the_top": {"bonds_to_the_slab_Å": {"Ni1–Ni(l)": [2.43, 2.44, 2.44, 2.54, 2.74], "N7–Ni(l)": [1.9], "N18–Ni(l)": [1.92], "N45–Ni(l)": [1.96, 2.01]}, "own_bonds_Å": {"C2–C6": 1.51, "C6–N7": 1.33, "N7–C8": 1.49, "C8–C10": 1.53, "C8–C14": 1.53, "C6–N18": 1.37, "N18–C19": 1.5, "C19–C21": 1.53, "C19–C25": 1.53, "C29–C33": 1.52, "Ni1–N34": 1.94, "C33–N34": 1.32, "N34–C35": 1.49, "C35–C37": 1.53, "C35–C41": 1.52, "C33–N45": 1.4, "N45–C46": 1.52, "C46–C48": 1.52, "C46–C52": 1.53}, "bader_charge_e": -0.46, "bader_charges_e": {"Ni1": 0.36, "C2": 0.02, "C6": 0.97, "N7": -1.09, "C8": 0.32, "C10": 0.01, "C14": 0.02, "N18": -1.04, "C19": 0.31, "C21": 0.01, "C25": 0.02, "C29": 0.01, "C33": 0.92, "N34": -1.09, "C35": 0.34, "C37": 0.03, "C41": -0.01, "N45": -1.01, "C46": 0.31, "C48": -0.0, "C52": 0.01}, "work_function_eV": {"the_layer_alone": 5.33, "with_it": 3.65}, "moment_of_the_cell_μB": {"the_layer_alone": 5.74, "with_it": 9.45}, "wavenumbers_cm-1": "38i 53 60 63 77 77 84 90 97 101 108 120 125 127 139 146 152 162 165 176 180 186 195 209 219 223 243 248 255 256 265 271 274 277 318 326 327 340 362 375 383 403 412 419 430 448 456 462 476 543 557 558 571 624 698 755 794 797 808 858 867 880 891 897 902 903 907 915 930 931 935 971 980 993 1002 1008 1020 1068 1098 1106 1109 1111 1114 1115 1120 1141 1144 1156 1158 1243 1280 1288 1293 1298 1309 1323 1328 1332 1336 1338 1342 1345 1348 1349 1352 1355 1362 1366 1386 1388 1405 1408 1415 1418 1422 1423 1424 1427 1431 1431 1434 1437 1441 1441 1446 1450 1452 1456 1461 1470 1471 2757 2781 2859 2865 2886 2923 2923 2928 2940 2942 2945 2950 2955 2958 2967 2968 2979 2985 2987 2993 3000 3005 3006 3009 3012 3014 3019 3021 3039 3043 3045 3058 3085 3098"}}, "notes": ["Ni(iPr-amd)2* is bound differently on the clean face (Ni to 2 Al and 2 Ni; N to 1 Al (×2)), so the two faces' values are of unlike states."], "doubts": ["Some of these results are doubtful; see the notes after them."], "notes_on_the_results": {"doubts": ["Ni(iPr-amd)2* has a moment in r²SCAN+rVV10 and RPBE that differs from rev-vdW-DF2's by over 2 μB, so that energy may include the slab's own magnetism.", "The top moves an atom of the slab or the layer by 1.08 Å, so it doesn't simply lie on the face as that was cut.", "The top has a moment in r²SCAN+rVV10 and RPBE that differs from rev-vdW-DF2's by over 2 μB, so that energy may include the slab's own magnetism.", "The top had the program's warning on its electronic state: unconfirmed state.", "The layer alone has a moment in r²SCAN+rVV10 and RPBE that differs from rev-vdW-DF2's by over 2 μB, so that energy may include the slab's own magnetism.", "The layer alone had the program's warning on its electronic state: unconfirmed state."]}, "run_times": ["a search for a fragment's layers with the learned potential PET-MAD (151 atoms): 4,336 s on 16 vCPUs (AMD EPYC).", "anneals by molecular dynamics, and relaxations with a learned potential, and not DFT (148 atoms): 65 s on one shared H100.", "relaxations with a learned potential, and not DFT (148 atoms): 2 s on one shared H100.", "rev-vdW-DF2 relaxation of a slab in our DFT code, 5 runs (148 atoms): 333 to 999 s each on 16 vCPUs (AMD EPYC).", "rev-vdW-DF2 single point on a slab in our DFT code, with a search for lower electronic states, 3 runs (148 to 203 atoms): 731 to 1,083 s each on 32 vCPUs (AMD EPYC).", "a search for a fragment's poses with the learned potential PET-MAD (203 atoms): 6,289 s on 16 vCPUs (Intel Xeon).", "a search for a step's saddles with the learned potential PET-MAD, 3 runs (203 atoms): 3,104 to 4,563 s each on 16 vCPUs (AMD EPYC).", "rev-vdW-DF2 search for a saddle and its ends in our DFT code, with the learned potential PET-MAD choosing the steps, 3 runs (203 atoms): 2,773 to 21,198 s each on 16 vCPUs (AMD EPYC, Intel Xeon).", "r²SCAN+rVV10 single point on a slab in our DFT code, with a search for lower electronic states, 2 runs (148 to 203 atoms): 904 to 1,140 s each on 32 vCPUs (AMD EPYC).", "optB88-vdW single point on a slab in our DFT code, with a search for lower electronic states, 2 runs (148 to 203 atoms): 361 to 424 s each on 32 vCPUs (AMD EPYC).", "RPBE single point on a slab in our DFT code, with a search for lower electronic states, 2 runs (148 to 203 atoms): 312 to 403 s each on 32 vCPUs (AMD EPYC, Intel Xeon).", "rev-vdW-DF2 single point on a slab in our DFT code, with a search for lower electronic states (148 atoms): 471 s on 16 vCPUs (AMD EPYC).", "rev-vdW-DF2 force constants of an adsorbate by finite differences in our DFT code, 10 runs (203 atoms): 2,082 to 5,354 s each on 16 vCPUs (AMD EPYC, Intel Xeon)."]}